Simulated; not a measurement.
{"series": "In on the Al site of amorphous Al₂O₃ in a stack of amorphous Al₂O₃ on amorphous InGaZn₄O₇, by its depth at interface 2, amorphous InGaZn₄O₇ over amorphous Al₂O₃", "what_changes": "its depth, and with it the local bonds and strain, and the potential of any built-in field, which in a glass is an accident of this small cell", "about": "These values are gathered from the members' own records, and the series may have further members that aren't given here. A pair of members is compared in the methods that have both. The methods disagree on it if two put it in opposite orders, each by more than any stated margin, and it's otherwise too close to tell if one is within that margin. Signs are counted likewise. A percentage is null where the mean size is within the margin. Agreement between methods doesn't show that they're right.", "quantities": [{"quantity": "the formation energy of charge 0, in eV, with atoms exchanged with their elements", "methods_and_checks": ["Plane-wave PAW DFT, with waves that fade out about a cutoff of 510 eV and end at 561, the one k-point (¼, ¼, ¼) and 0.01 eV of Gaussian smearing. The meta-GGA r²SCAN and the screened hybrid HSE06 each relaxed all the atoms, at a fixed lattice. Each cell is a periodic stack of 200 to 350 atoms or so, and a charge's images are corrected for in a model of layered dielectrics. Each charge has the lowest form that a search found near that site with the charge kept at the defect. Where a level lies outside the stack's gap, one of its charges is only metastable, and may lie several eV over a form that gives its carrier to the bands. A layer's band edges are calculated apart, in the same functional on a k-mesh, and lined up by the potential at its inner atoms. They are the bulk material's, and lack a thin layer's confinement, though a monolayer's are those of the lone sheet. A crystal's have r²SCAN's shift from spin–orbit coupling, which nothing else has, and a glass's lie in the tails of its bands. Against 10 measured levels of dangling bonds at Si and SiC under SiO₂, HSE06 was 0.58 eV off on average (28% of the gap). That failed our check, as it did no better between like cases than predicting no change. On Si its +1/0 levels were on average 0.31 eV too low (28%), and its 0/−1 levels 0.13 eV too high (12%). On SiC those of a C adatom over a second-layer C, which may not be the measured centre, were 2.01 eV too high (62%). Against 46 measured levels of main-group defects in bulk crystals, placed in the middle of such stacks' channels, HSE06 gave a value for 43, and was 0.13 eV off on average (7% of the gap). That missed our marks, but beat predicting no change between like cases. Against 24 measured levels of transition metals placed likewise, HSE06 was 0.18 eV off on average (13% of the gap). That passed our check. Against 9 measured levels in insulators, which are less surely assigned, HSE06 gave a value for 7, and was 0.54 eV off on average (8% of the insulator's calculated gap), mostly too low. That missed our marks, but beat predicting no change between like cases. Against 36 measured valence offsets at insulators, HSE06 was 0.73 eV off on average (36% of their size), mostly too low. That missed our marks, but beat predicting no change between like cases. HSE06's isotropic hyperfine couplings were a median of 22% from 9 measured ones. That missed our marks, but beat predicting no change between like cases."], "members": [{"member": "5.1 Å into the amorphous Al₂O₃ from interface 2, amorphous InGaZn₄O₇ over amorphous Al₂O₃ (at Al182, which was bonded to five O)", "HSE06": 4.23, "HISS": 4.33, "r²SCAN": 4.03}, {"member": "1.7 Å into the amorphous Al₂O₃ from interface 2, amorphous InGaZn₄O₇ over amorphous Al₂O₃ (at Al170, which was bonded to five O)", "HSE06": 4.24, "HISS": 4.4, "r²SCAN": 3.98}, {"member": "0.9 Å into the amorphous Al₂O₃ from interface 2, amorphous InGaZn₄O₇ over amorphous Al₂O₃ (at Al177, which was bonded to five O)", "HSE06": 4.46, "HISS": 4.56, "r²SCAN": 4.25}, {"member": "0.3 Å into the amorphous Al₂O₃ from interface 2, amorphous InGaZn₄O₇ over amorphous Al₂O₃ (at Al175, which was bonded to four O)", "HSE06": 4.6, "HISS": 4.75, "r²SCAN": 4.45}], "agreement": {"margin": 0.05, "all methods": {"on_each_member's_sign": {"agree": 4, "disagree": 0}, "on_each_pair's_order": {"agree": 5, "disagree": 0, "too_close_to_tell": 1}}, "HISS against HSE06": {"on_each_member's_sign": {"agree": 4, "disagree": 0}, "on_each_pair's_order": {"agree": 5, "disagree": 0, "too_close_to_tell": 1}, "mean_difference": 0.127, "mean_absolute_difference_as_percent_of_the_mean_size": 2.9, "mean_absolute_difference_in_changes_between_members_as_percent_of_their_mean_size": 17.3}, "r²SCAN against HSE06": {"on_each_member's_sign": {"agree": 4, "disagree": 0}, "on_each_pair's_order": {"agree": 5, "disagree": 0, "too_close_to_tell": 1}, "mean_difference": -0.205, "mean_absolute_difference_as_percent_of_the_mean_size": 4.7, "mean_absolute_difference_in_changes_between_members_as_percent_of_their_mean_size": 25.6}}}]}